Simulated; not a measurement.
{"property": "how strain changes a hop's barrier", "host": "fluorite-type CoSi2", "formula": "CoSi2", "defect": "Mg on a site of Co paired with a vacancy of Co", "symbol": "Mg_Co–v_Co", "method": "Plane-wave PAW DFT, in a supercell of 96 sites with 5×5×5 k-points, Methfessel–Paxton smearing of 0.2 eV and the defect's own symmetry, at 0 K and without vibrations, dispersion or spin–orbit coupling. The starts are the lowest form and the highest saddle of the lowest path for long-range travel that a search with elastic bands had found in r²SCAN, without strain and with an older build. That path keeps the vacancy within 5.2 Å of the guest. PBEsol relaxed the atoms to 0.005 eV/Å without strain, and to 0.01 at each strain of the series. The saddle, to twice those forces, came from a minimum-mode search on 2×2×2 k-points that tested its curvature and order once but not its ends, and was mostly followed by relaxations across that mode and our own Newton steps along it. r²SCAN and RPBE each moved the atoms again, without strain. Each method has its own lattice and elastic constants, and its cutoff's middle is 390 eV in PBEsol, 570 eV in r²SCAN and 390 eV in RPBE. Each relaxed cell was searched for lower electronic states of that symmetry. A strained one starts from the unstrained structure and magnetic order, so another form may come lower under strain. Dipoles come from the stress less the perfect supercell's, averaged over the defect's own symmetry.", "known_error": "This kind missed its check against measurements. The main methods missed five measured migration volumes, all small and four of them in metals, by 93% of their mean size on average, and one in its sign. PBEsol came within 15% on average of ten activation volumes of diffusion in Cu, Ag, Au and Al, but those are mostly the vacancy's formation. Five interstitials' anisotropies at rest in bcc metals came within 4% on average, though four were measured only as one range. No compound or saddle's anisotropy was checked. The k-mesh suits the barrier and the migration volume, in which its error mostly cancels, but is coarse for each state's own relaxation volume and dipole. ", "definitions": "Strain and stress are positive in tension. The conventional cell's a lies along x and its b in the plane of x and y, and tensors are listed as xx, yy, zz, yz, xz and xy. The elastic dipole is minus the formation energy's slope in the strain, with the atoms' chemical potentials fixed. The relaxation volume is that energy's slope in the pressure, where 1 Å³ is 6.24 meV/GPa. It's the crystal's change of volume at a fixed number of sites. An atom's listed neighbours are only its nearest, and may leave out bonds that are over about a tenth longer. So these volumes and the series leave out the new site that a vacancy's atom may take elsewhere, which its formation volume and enthalpy would include. The barrier is the saddle's energy over the lowest form's, which needn't lie beside it, and leaves out the defect's formation. The migration dipole is the saddle's less the mean over the lowest form's orientations, and a positive migration volume means that pressure raises the barrier. Under biaxial strain the crystal is a film on the named plane with a free face, and under uniaxial stress a bar along the named direction with free sides, both by linear elasticity. Slopes are for the printed orientation under each equivalent plane or direction. The series takes at each sign the one that lowers the energy most, as if the defect could turn, and does so for the form and the saddle separately, so it gives the easiest copy of this hop, which needn't be enough for long-range travel. The barrier's slopes hold only while a strain splits the lowest form's orientations by less than kT.", "notes": [], "host_crystal": {"space_group": "Fm-3m", "a_b_c_Å": {"PBEsol": [5.312, 5.312, 5.312], "r²SCAN": [5.315, 5.315, 5.315], "RPBE": [5.391, 5.391, 5.391]}, "volume_per_atom_Å3": {"PBEsol": 12.49, "r²SCAN": 12.51, "RPBE": 13.05}, "bulk_modulus_GPa": {"PBEsol": 194, "r²SCAN": 197, "RPBE": 171}, "elastic_constants_in_PBEsol_GPa": {"C11": 263, "C12": 160, "C44": 96}}, "lowest_form": {"structure_in_PBEsol": {"point_group_within_0.04_Å": "m", "in_words": "One Mg has 2 Co at 2.48 Å and 4 Si at 2.56 to 2.64 Å, and lies 0.43 Å from a site of Si, which in the perfect crystal has 4 neighbours at a mean 2.30 Å. One Si has 7 Si at 2.42 to 2.47 Å and 1 Mg at 2.56 Å, and lies on a site of Co, which in the perfect crystal has 8 neighbours at a mean 2.30 Å. A site of Co, which in the perfect crystal has 8 neighbours at a mean 2.30 Å, is empty, with 1 Mg at 1.89 Å, 5 Si at 2.23 to 2.30 Å and 2 Si at 2.47 Å from its middle.", "nearest_atoms_Å": ["Si -1.42 1.42 0.41", "Mg 0.18 -0.18 -0.79", "Si 2.53 -2.53 1.66", "Si 2.52 -2.52 -0.95", "Si 2.55 0.11 1.66", "Si -0.11 -2.55 1.66", "Si -0.03 0.03 1.83", "Si 0.00 2.79 -1.03", "Si -2.83 2.83 1.80", "Si -2.79 0.00 -1.03", "Si -2.86 0.02 1.81", "Si -0.02 2.86 1.81", "Si -2.84 2.84 -1.03", "Si -0.17 -2.71 -1.02", "Si 2.71 0.17 -1.02", "Co -1.44 -1.30 -2.29", "Co 1.30 1.44 -2.29"]}, "Bader_charges_and_volumes_in_PBEsol": "Mg +1.52 e and 5.8 Å³; Si -0.67 e and 16.6 Å³; the perfect host's Co -1.17 e and 13.5 Å³; the perfect host's Si +0.58 e and 12.0 Å³", "elastic_dipole_eV": {"PBEsol": [11.3, 11.3, 9.9, 3.0, -3.0, 2.9], "r²SCAN": [11.9, 11.9, 10.7, 3.2, -3.2, 3.4], "RPBE": [10.7, 10.7, 9.3, 2.9, -2.9, 2.7]}, "relaxation_volume_Å3": {"PBEsol": 9.0, "r²SCAN": 9.3, "RPBE": 9.6}}, "saddle": {"structure_in_PBEsol": {"point_group_within_0.04_Å": "1", "in_words": "One Mg has 8 Si at 2.48 to 2.65 Å and 1 Co at 2.69 Å, and lies 0.25 Å from a site of Co, which in the perfect crystal has 8 neighbours at a mean 2.30 Å. One Co lies between the sites, with 4 Si at 2.15 to 2.30 Å. A site of Co, which in the perfect crystal has 8 neighbours at a mean 2.30 Å, is empty, with 1 Si at 1.67 Å, 1 Si at 2.02 Å and 6 Si at 2.22 to 2.37 Å from its middle. A site of Co, which in the perfect crystal has 8 neighbours at a mean 2.30 Å, is empty, with 8 Si at 2.26 to 2.54 Å from its middle. The host's other largest moves are Si by 0.66 Å, Si by 0.36 Å, Si by 0.33 Å and Si by 0.31 Å.", "nearest_atoms_Å": ["Mg 0.57 -1.57 -1.18", "Co 0.64 -0.39 1.23", "Si -1.04 0.08 -0.26", "Si -0.88 -0.11 -2.67", "Si 2.31 -0.16 -0.11", "Si -0.81 -0.35 2.83", "Si 2.19 -0.34 2.79", "Si -3.20 2.27 -2.65", "Si -0.59 2.31 0.03", "Si -3.28 2.29 -0.03", "Si -0.61 2.27 2.68", "Si 2.06 2.29 2.65", "Si -0.63 2.35 -2.71", "Si -3.33 -0.36 -2.69", "Si -3.35 -0.36 -0.01", "Si 2.12 2.33 -0.04", "Si -0.72 -3.27 0.11", "Si -0.72 -3.14 -2.77", "Si 2.18 -0.27 -2.72", "Si 2.12 -3.22 0.07"]}, "Bader_charges_and_volumes_in_PBEsol": "Mg +1.49 e and 5.2 Å³; Co -0.70 e and 14.2 Å³", "elastic_dipole_eV": {"PBEsol": [18.5, 17.5, 11.5, 0.9, -1.7, 1.4], "r²SCAN": [20.0, 19.6, 12.8, 0.9, -1.8, 1.2], "RPBE": [17.6, 17.4, 11.1, 0.7, -1.6, 1.0]}, "relaxation_volume_Å3": {"PBEsol": 13.0, "r²SCAN": 14.2, "RPBE": 14.4}}, "hop": {"largest_moves_between_its_ends": "Co by (0.0, -2.5, -0.1) Å", "migration_dipole_eV": {"PBEsol": [7.6, 6.6, 0.6, 0.9, -1.7, 1.4], "r²SCAN": [8.5, 8.1, 1.3, 0.9, -1.8, 1.2], "RPBE": [7.4, 7.2, 0.9, 0.7, -1.6, 1.0]}, "migration_volume_Å3": {"PBEsol": 4.1, "r²SCAN": 4.9, "RPBE": 4.8}, "slopes_of_the_barrier": {"meV_per_%_of_biaxial_strain": {"(0 0 1)": {"PBEsol": -134, "r²SCAN": -150, "RPBE": -135}, "(0 1 0)": {"PBEsol": -2, "r²SCAN": -2, "RPBE": 7}, "(1 0 0)": {"PBEsol": 21, "r²SCAN": 8, "RPBE": 12}}, "meV_per_%_of_strain_under_uniaxial_stress": {"[1 0 0]": {"PBEsol": -49, "r²SCAN": -50, "RPBE": -43}, "[0 1 0]": {"PBEsol": -35, "r²SCAN": -44, "RPBE": -40}, "[0 0 1]": {"PBEsol": 48, "r²SCAN": 49, "RPBE": 47}}}, "classical_rates_with_an_assumed_prefactor_of_1e13_per_s": {"at_400_°C": {"log10_of_hops_per_s": {"PBEsol": -10.5, "r²SCAN": -11.4, "RPBE": -8.8}, "factor_at_1_GPa_of_pressure": {"PBEsol": 0.64, "r²SCAN": 0.59, "RPBE": 0.59}, "range_of_the_methods_in_decades": 2.7}}}, "agreement_of_the_methods": "Each of the defect's volumes and slopes has 3 methods. Of the 8 that aren't close to zero, they agree on every sign, and their range is a median 12% of the largest size.", "series_in_PBEsol": {"hydrostatic_pressure": {"volume_change_%": [-1.5, 0.0, 1.5], "pressure_GPa": [3.02, 0.0, -2.81], "lowest_form": {"mean_distance_from_Mg_to_its_2_nearest_Co_Å": [2.46, 2.477, 2.496], "mean_distance_from_an_empty_site_of_Co_to_its_neighbours_less_any_that_has_left_its_site_Å": [2.25, 2.272, 2.295]}, "saddle": {"mean_distance_from_Mg_to_its_8_nearest_Si_Å": [2.531, 2.55, 2.569], "mean_distance_from_an_empty_site_of_Co_to_its_neighbours_less_any_that_has_left_its_site_Å": [2.283, 2.298, 2.315]}, "barrier_eV": [3.211, 3.137, 3.063]}, "biaxial_strain_on_(0 0 1)_unless_another_is_named": {"strain_%": [-2.0, -1.0, 0.0, 1.0, 2.0], "stress_GPa": [-4.57, -2.27, 0.0, 2.28, 4.63], "volume_change_per_unit_strain": 0.78, "lowest_form": {"plane": ["(0 1 0)", "(0 1 0)", null, "(0 0 1)", "(0 0 1)"], "mean_distance_from_Mg_to_its_2_nearest_Co_Å": [2.464, 2.469, 2.477, 2.485, 2.494], "mean_distance_from_an_empty_site_of_Co_to_its_neighbours_less_any_that_has_left_its_site_Å": [2.253, 2.262, 2.272, 2.283, 2.296]}, "saddle": {"plane": ["(1 0 0)", "(1 0 0)", null, "(0 0 1)", "(0 0 1)"], "mean_distance_from_Mg_to_its_8_nearest_Si_Å": [2.537, 2.542, 2.55, 2.567, 2.586], "mean_distance_from_an_empty_site_of_Co_to_its_neighbours_less_any_that_has_left_its_site_Å": [2.284, 2.292, 2.298, 2.304, 2.311]}, "barrier_eV": [3.071, 3.116, 3.137, 3.013, 2.877]}, "uniaxial_stress_along_[1 0 0]_unless_another_is_named": {"strain_%": [-1.0, 0.0, 1.0], "stress_GPa": [-1.47, 0.0, 1.36], "volume_change_per_unit_strain": 0.24, "lowest_form": {"direction": ["[0 0 1]", null, "[1 0 0]"], "mean_distance_from_Mg_to_its_2_nearest_Co_Å": [2.474, 2.477, 2.481], "mean_distance_from_an_empty_site_of_Co_to_its_neighbours_less_any_that_has_left_its_site_Å": [2.268, 2.272, 2.276]}, "saddle": {"direction": ["[0 0 1]", null, "[1 0 0]"], "mean_distance_from_Mg_to_its_8_nearest_Si_Å": [2.552, 2.55, 2.554], "mean_distance_from_an_empty_site_of_Co_to_its_neighbours_less_any_that_has_left_its_site_Å": [2.295, 2.298, 2.303]}, "barrier_eV": [3.098, 3.137, 3.092]}}, "run_times": ["PBEsol relaxation and search for lower states of the perfect supercell, in the DFT code (96 atoms): 67 s on 16 vCPUs (AMD EPYC).", "PBEsol relaxation and search for lower states, in the DFT code (95 atoms): 271 s on 16 vCPUs (AMD EPYC).", "PBEsol relaxations and searches for lower states under strain of the perfect supercell, in the DFT code, 6 runs (96 atoms): 113 to 405 s each on 16 vCPUs (AMD EPYC).", "PBEsol relaxations and searches for lower states under strain, in the DFT code, in which at least one calculation stopped for want of memory, 3 runs (95 atoms): 417 to 911 s each on 16 vCPUs (AMD EPYC).", "PBEsol relaxations and searches for lower states under strain, in the DFT code, 3 runs (95 atoms): 296 to 1,348 s each on 32 vCPUs (AMD EPYC).", "PBEsol saddle search, in the DFT code (95 atoms): 286 s on 16 vCPUs (AMD EPYC).", "PBEsol saddle search and search for lower states, in the DFT code, in which at least one calculation stopped for want of memory (95 atoms): 460 s on 16 vCPUs (AMD EPYC).", "PBEsol saddle search and search for lower states, in the DFT code (95 atoms): 591 s on 32 vCPUs (AMD EPYC).", "PBEsol saddle searches and searches for lower states under strain, in the DFT code, in which at least one calculation stopped for want of memory, 3 runs (95 atoms): 551 to 680 s each on 16 vCPUs (AMD EPYC).", "PBEsol saddle searches and searches for lower states under strain, in the DFT code, 3 runs (95 atoms): 843 to 1,774 s each on 32 vCPUs (AMD EPYC).", "r²SCAN relaxation and search for lower states of the perfect supercell, in the DFT code (96 atoms): 124 s on 16 vCPUs (AMD EPYC).", "r²SCAN relaxation and search for lower states, in the DFT code, in which at least one calculation stopped for want of memory (95 atoms): 822 s on 16 vCPUs (Intel Xeon).", "r²SCAN relaxation and search for lower states, in the DFT code (95 atoms): 730 s on 32 vCPUs (AMD EPYC).", "r²SCAN saddle search and search for lower states, in the DFT code, in which at least one calculation stopped for want of memory (95 atoms): 667 s on 16 vCPUs (AMD EPYC).", "r²SCAN saddle search and search for lower states, in the DFT code (95 atoms): 1,223 s on 32 vCPUs (AMD EPYC).", "RPBE relaxation and search for lower states of the perfect supercell, in the DFT code (96 atoms): 47 s on 16 vCPUs (AMD EPYC).", "RPBE relaxation and search for lower states, in the DFT code (95 atoms): 529 s on 16 vCPUs (AMD EPYC).", "RPBE saddle search and search for lower states, in the DFT code, in which at least one calculation stopped for want of memory (95 atoms): 846 s on 16 vCPUs (Intel Xeon).", "RPBE saddle search and search for lower states, in the DFT code (95 atoms): 541 s on 32 vCPUs (AMD EPYC)."]}